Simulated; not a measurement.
{"formula": "NdCrGe3", "space_group": "P6_3/mmc", "property": "optical response and colour of a metal", "method": {"name": "r²SCAN", "program": "our DFT code", "known_error": "In our tests on 21 metals, its reflectance near 633 nm missed the measured one by 4 percentage points in the median, but by 19 to 28 in copper, TiN and AuAl₂, and in an earlier test by 38 in VN."}, "notes": ["The spectrum is that of independent particles, without local fields or spin–orbit coupling. The free electrons' damping isn't calculated, but taken as 0.1 eV. The transitions between bands are smeared by 0.1 eV, and their lifetimes, which would smooth peaks and dips, are left out.", "A reflectance is a flat surface's at normal incidence, and the colour is that of its mirror reflection in daylight. They and ε are means over polarisations. The film is free-standing and has that mean ε, and the sunlight is AM1.5G. The sphere is far smaller than the wavelength, and a value for a range is a mean over photon energy.", "These are the figures of the magnetic order that is given, and can change much with that order. The plasma energy and colour can be far off if the moments are false. Its magnetic order, with its orbitals, has less symmetry than the structure, and so adds to any difference between polarisations. Domains, or warmth, would average that part out. The 4f electrons of Nd are held in the core, so every transition from or to them is missing.", "The lowest plasmon is taken as the first energy at which ε₁ rises through zero with an ε₂ under 2, or under 5 if that zero is sharp. The strongest peak of energy loss can lie far higher. Over 8 eV ε₁ often grazes zero, so the plasmon can be many eV wide, and another zero could have counted. Its energy hasn't been tested against measurement.", "The remaining notes are on the crystal's structure and ground state.", "Nd is calculated as trivalent, with its 4f electrons held in the core, so their moment and levels are left out. Its PAW file is pslibrary's, regenerated with an added f projector that was set by agreement with VASP.", "r²SCAN puts the magnetic metals Cr, Fe and Co too low in energy beside many of their compounds, so one that has been made can seem unstable, most of all where that element is among its competing phases.", "r²SCAN can give a metal moments that are too large, or that the real one lacks, and can choose the wrong order."], "values": {"unscreened_plasma_energy_of_free_electrons_eV": 2.18, "least_unscreened_plasma_energy_over_polarisations_eV": 1.36, "polarisation_of_plasmon_and_onset": "across c", "lowest_plasmon_eV": 16.0, "interband_onset_eV": null, "reflectance_percent": {"450 nm": 54, "550 nm": 56, "633 nm": 54, "650 nm": 54}, "permittivity_at_633_nm": {"ε1": 12, "ε2": 27}, "interband_ε2": {"0.5 eV": 37, "0.75 eV": 26, "1 eV": 25, "1.25 eV": 23, "1.5 eV": 26, "2 eV": 27, "3 eV": 21, "5 eV": 11}, "colour_CIELAB": {"L*": 79, "a*": -2, "b*": 1, "C*": 2}, "sunlight_absorbed_by_an_opaque_piece_percent": 46, "daylight_through_a_10_nm_film_percent": 15, "width_of_hyperbolic_range_eV": 0.0, "absorption_of_a_small_sphere_in_water_um2_per_um3": {"400 to 700 nm": 9.7, "700 to 1350 nm": 3.2}, "mean_interband_ε2_from_800_to_2500_nm": 25}, "structure": {"cell": {"a": 6.15, "c": 5.884}, "sites": [["Nd", "2c", "1/3", "2/3", 0.25], ["Cr", "2a", 0, 0, 0], ["Ge", "6h", 0.8045, 0.609, 0.25]], "relaxed_in": "r²SCAN", "starting_structure": "a measured one from the Crystallography Open Database"}, "ground_state": {"method": "r²SCAN", "program": "our DFT code", "energy_above_hull_meV_per_atom": 50, "magnetic_order_without_4f_moments": "antiferromagnetic"}, "notes_on_the_results": {"notes": ["The free electrons' plasma energy is 2.18 eV (2.5 across c and 1.4 along c). The plasmon is given for light polarised across c, where the crystal conducts best. That polarisation's ε₁ first rises through zero at 0.30 eV, but with an ε₂ of 85 that is too damped to count as a plasmon. The lowest zero that is sharp, or has little loss, is the plasmon at 16.00 eV.", "Up to 8 eV, the mean ε₂ of the transitions between bands has a local peak of 30 at 1.7 eV. For light polarised across c, the ε₂ of the transitions between bands is already over 1 at 0.3 eV, the lowest energy that is looked at, so no onset is given. A clear window, in which it stays under 1 just above the plasmon, is looked for only where the plasmon lies under 5 eV.", "At 633 nm, depending on the polarisation, it reflects 55% across c and 53% along c, a contrast of 2 points.", "The absorption of a small sphere of it in water has no strong, clear peak between 0.5 and 5 eV, but rises to 47 μm² per μm³ by 5 eV. The sphere's plasmon needs ε₁ near −3.5 and a small ε₂.", "From 0.36 eV to 0.60 eV, ε₁ is negative for one polarisation and positive for another, and that is the widest of several such stretches. But to count as hyperbolic it has to be larger in size than ε₂ in both, and no such range is 0.05 eV wide. Within that stretch it comes nearest at 0.48 eV, where ε is −10 + 55i across c and 31 + 21i along c."]}, "run_times": {"this_property": ["Our DFT code, r²SCAN single point with independent-particle optics (20 atoms, 320 k-points, 151 empty bands, spin-polarised): 3.6 h on 16 vCPUs (AMD EPYC)."]}}